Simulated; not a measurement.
{"material": "amorphous In₃₈Sn₃₆Al₁₈Hf₈ oxide", "nominal_atomic_percent": {"Al": 6.62, "Hf": 2.94, "In": 13.97, "O": 63.24, "Sn": 13.24}, "how_its_cells_were_made": "The learned potential PET-MAD-S 1.6 cooled 6 melts of about 99 atoms (starting temperature 3700 to 4100 K) at 80 to 91 K/ps, with its pressure corrected to DFT's, to 45% of their starting temperature, and then to 300 K in a few ps. VASP, in r²SCAN+rVV10 without spin, then relaxed each glass's atoms and volume at 0 K. Springs kept the hot anions from pairing. So fast a quench leaves more disorder than a real glass has, and the composition may really crystallise or unmix.", "cell": "Number 2 of 6. One cell's values scatter about the glass's.", "atoms_in_the_cell": {"Al": 7, "Hf": 3, "In": 13, "O": 62, "Sn": 13}, "structure": {"method": "A learned potential's quench, last relaxed in r²SCAN+rVV10 by our DFT code.", "cubic_cell_side_angstrom": 10.629, "positions_angstrom": {"Al": [[8.11, 5.71, 9.85], [6.15, 8.16, 4.54], [3.74, 10.27, 3.4], [10.51, 1.91, 1.19], [3.69, 2.92, 4.12], [7.73, 0.13, 5.45], [7.13, 8.5, 9.7]], "Hf": [[1.8, 8.4, 7.55], [5.52, 10.39, 0.94], [0.21, 3.08, 4.14]], "In": [[10.46, 6.48, 4.62], [2.57, 1.11, 9.73], [5.71, 2.65, 6.75], [8.92, 8.32, 6.75], [2.81, 8.55, 0.35], [5.52, 6.64, 1.33], [8.16, 1.61, 9.93], [0.46, 9.97, 4.55], [8.3, 7.82, 2.07], [10.62, 4.12, 9.04], [3.16, 5.38, 9.46], [6.35, 2.18, 2.95], [6.05, 5.13, 4.54]], "O": [[7.84, 1.09, 4.02], [5.41, 3.0, 4.69], [4.29, 5.47, 7.63], [2.09, 3.4, 3.39], [3.87, 5.52, 4.48], [8.7, 8.2, 10.45], [7.35, 9.71, 1.8], [10.53, 8.26, 8.27], [9.8, 5.36, 0.12], [10.12, 2.51, 10.16], [4.37, 3.16, 2.41], [10.44, 3.65, 2.13], [1.66, 9.82, 9.53], [4.37, 0.09, 9.82], [1.89, 4.98, 0.56], [9.61, 9.09, 3.22], [1.66, 4.9, 8.1], [5.67, 8.4, 0.17], [10.04, 0.1, 0.81], [9.05, 5.38, 8.33], [6.35, 2.37, 8.76], [6.12, 1.77, 0.79], [9.1, 3.79, 4.73], [2.53, 7.17, 6.05], [4.43, 8.84, 7.61], [4.23, 1.25, 7.43], [3.3, 1.11, 4.44], [7.09, 8.7, 7.87], [0.69, 1.68, 5.58], [9.4, 2.9, 7.54], [3.58, 10.01, 1.56], [0.75, 7.98, 0.69], [7.46, 9.08, 5.13], [8.57, 2.03, 1.51], [0.8, 4.76, 5.44], [6.53, 7.05, 3.21], [3.59, 7.15, 1.88], [7.6, 3.97, 10.43], [1.67, 1.78, 0.92], [10.58, 1.2, 3.14], [3.56, 3.03, 10.13], [6.97, 4.2, 2.82], [3.22, 3.25, 5.92], [1.49, 1.84, 8.08], [4.57, 8.79, 4.18], [6.91, 10.38, 9.76], [5.92, 6.9, 5.73], [9.5, 6.13, 2.68], [6.72, 6.64, 9.14], [1.38, 6.49, 3.24], [2.76, 7.41, 9.2], [6.68, 0.73, 6.68], [0.18, 8.21, 5.74], [1.74, 10.15, 6.62], [4.85, 5.13, 0.08], [5.31, 0.39, 2.91], [6.75, 4.42, 6.47], [9.4, 10.53, 6.05], [9.43, 0.17, 8.81], [2.21, 9.27, 3.72], [8.73, 6.42, 5.77], [7.54, 6.17, 0.93]], "Sn": [[5.61, 3.33, 10.33], [2.65, 5.15, 6.26], [5.5, 7.12, 7.61], [2.7, 3.38, 1.44], [5.55, 10.47, 8.16], [8.71, 4.55, 6.53], [8.86, 0.19, 2.51], [3.08, 7.39, 3.88], [8.57, 4.37, 1.66], [0.53, 6.17, 1.44], [2.58, 1.34, 6.34], [10.34, 1.16, 7.35], [10.34, 9.32, 10.03]]}}, "density": {"method": "The volume that VASP's r²SCAN+rVV10 gave after the learned potential's quench.", "known_error": "It was 4% from the measured density (root mean square) in 45 oxide glasses and dense films.", "g_per_cm3": 6.57}, "thermal_conductivity": {"method": "Calculated by the harmonic theory of Allen and Feldman, in r²SCAN+rVV10 without spin, by our plane-wave PAW DFT code. That relaxed the cell's atoms again at its volume, to 0.003 eV/Å, and found its force constants by perturbation theory, at 500 eV and Γ. They were interpolated to 4×4×4 wavevectors, with the long-ranged forces of the Born charges. A mode's diffusivity sums its couplings to the others by the heat flux, and we gave that sum's delta function a Gaussian's standard deviation of 1.2 meV, which is four spacings of the lower half of the modes. The modes have Bose–Einstein statistics, and the structure is frozen at every temperature. Anharmonicity, the long free paths of sound waves, any electrons' heat and a film's interfaces are left out.", "known_error": "It usually reads low, and it failed its check on films. For about 55 bulk oxide glasses at room temperature, it gave a median 0.8 of the measured value, and 0.65 to 1.1 for eight in ten. About a quarter of those were measured as diffusivities, which we multiplied by our own heat capacities. For 19 oxide and nitride films the median was 0.8 too, but that range was 0.5 to 1.6, and it predicted the changes between one laboratory's films no better than assuming none. In–Zn and In–Ga–Zn oxides read 0.45 to 0.75, and no oxide of Hf or Zr could be checked. Other temperatures are nearly unchecked, and the cold values can be much lower still, as Si₃N₄'s was at 100 K.", "at_300_k_w_per_m_k": 0.822, "along_x_y_and_z_at_300_k_w_per_m_k": [0.821, 0.814, 0.832], "by_temperature_w_per_m_k": {"100 K": 0.429, "150 K": 0.58, "200 K": 0.689, "250 K": 0.767, "300 K": 0.822, "400 K": 0.891, "500 K": 0.93, "600 K": 0.952}}, "dielectric_response": {"method": "Perturbation theory in r²SCAN+rVV10 by our DFT code, on a shifted 2×2×2 mesh, with the ions' part from the harmonic modes at Γ. One soft mode can dominate that part in a cell.", "known_error": "These weren't themselves checked against measurements. In 356 oxide cells both constants were a median 2% above those of a method in VASP, whose static constant erred by about 25% against measured oxides. That one was 1.6 to 1.8 times too high for five of nine films with much La or Zr, and only 0.4 to 0.6 of the four highest measured constants, those of Nb₂O₅, SrTa₂O₆, LaLuO₃ and a bismuth borate.", "electronic_dielectric_constant": 4.1, "static_dielectric_constant": 14.6, "mean_born_charges_e": {"Al": 2.93, "Hf": 4.8, "In": 3.37, "O": -2.12, "Sn": 4.06}}, "run_times": ["r²SCAN+rVV10 relaxation, perturbation theory with a field and Allen–Feldman sums in our DFT code (98 atoms): 517 s on 16 vCPUs (AMD EPYC)."]}